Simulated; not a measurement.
{"material": "Ba₀.₅Pb₀.₅Hf₀.₅Ti₀.₅O₃/SrSnO₃ on K₀.₅Na₀.₅NbO₃(001)", "family": "junctions of perovskite oxides", "design": {"substrate": "K0.5Na0.5NbO3", "face": "001", "first": "Ba0.5Pb0.5Hf0.5Ti0.5O3", "second": "SrSnO3"}, "junction": "Ba₀.₅Pb₀.₅Hf₀.₅Ti₀.₅O₃/SrSnO₃ on K₀.₅Na₀.₅NbO₃(001)", "structure": "perovskite", "substrate": "K₀.₅Na₀.₅NbO₃", "face": "(001)", "method": {"program": "dft", "version": "0.2.0 for most permittivities and relaxations of superlattices", "settings": "PAW at 520 eV. Each layer is relaxed in r²SCAN as a strained bulk crystal. Its band edges are those of a dielectric-dependent hybrid, which is PBE0 with its share of exact exchange set once to the inverse of the layer's electronic permittivity in r²SCAN. r²SCAN adds the shifts from a finer k-mesh and from spin–orbit coupling. The potentials at the atoms of an r²SCAN superlattice line up the two layers, whose middles are held while the interfaces relax, and the barriers are the mean of its two interfaces'."}, "check_against_measurements": {"summary": "The barrier for holes was compared with five measured junctions (Schafranek et al., 2011; Treske et al., 2015; Baniecki et al., 2017; Kim et al., 2019; Hoffmann et al., 2026), which are too few for a verdict. Two of the five are photoemission values that their authors think 0.3 and 0.4 eV too small, and two more junctions were left out since laboratories disagree. Its mean error was 0.58 eV in a value, more than the measured values' mean size of 0.34 eV, and 0.43 eV in a change between two junctions, which beats predicting no change (0.73 eV) only through one of the five. Two barriers calculated as 1.1 eV were measured as 0.16 and 0.30 eV, and one calculated as −0.54 eV as 0.15 eV. HSE06, which hadn't been chosen beforehand, did better on the same five, with 0.37 eV in a value and 0.16 eV in a change. The barrier for electrons did worse than predicting no change, with a mean error of 1.2 eV on six junctions, whose values were derived from valence offsets and gaps, or from tunnelling fits that their authors call underestimates (Kim et al., 2017 and 2019; Cho et al., 2021). Alloys and the gaps are unchecked.", "properties": {"barrier for holes": {"bar": "missed, with too few cases, an error in a change of 0.43 eV, against a bar of 0.35 and 0.73 for predicting no change, and an error in a value of 0.58 eV, against a bar of 0.17", "least_change_taken_as_resolved": "0.75 eV"}}, "failed": {"barrier for electrons": "an error in a change of 0.83 eV, against a bar of 0.13 and 0.27 for predicting no change"}}, "warnings": "An alloy is one small ordered cell, the interfaces are undoped, and the atoms don't vibrate. Whether a layer could be grown, or would relax its strain, separate or take another structure, is untested. Each bulk layer keeps a centre of inversion, so a ferroelectric is calculated unpolarised. The superlattice's free planes can polarise. In five junctions with a titanate, barring their moves in the plane changed the r²SCAN line-up by up to 0.05 eV. Relaxed in the DFT code's r²SCAN, eleven alloys' lattice constants lay from 0.1% below to 0.8% above the interpolated ones, so an alloy's strains can be out by that much. Two B cations in equal amounts are in rock-salt order, whose gap may be far from a random alloy's. The layers share an AO plane at one interface and a BO₂ plane at the other, and the barriers are the mean of the two. Those planes leave no charge even where the cations' valences differ, so any electron gas is left out.", "definitions": "The barrier for electrons is the second layer's conduction edge less the first's, and that for holes is the first's valence edge less the second's. Of the four methods, the last is the result, and the only one that the check against measurements speaks of. The substrate only sets the lattice in the plane. Strain is positive under tension, against a lattice that in an alloy is interpolated linearly between calculated ones.", "barriers_from_the_first_layer_into_the_second_eV": {"r²SCAN": {"electrons": -0.417, "holes": 0.767}, "HSE06": {"electrons": -0.711, "holes": 1.15}, "dielectric-dependent hybrid": {"electrons": -0.448, "holes": 1.562}, "that hybrid with spin–orbit coupling": {"electrons": -0.409, "holes": 1.569}}, "calculated_alignment": "staggered (type II)", "layers": [{"material": "Ba₀.₅Pb₀.₅Hf₀.₅Ti₀.₅O₃", "is_an_ordered_model_of_an_alloy": true, "strains_along_the_cell_vectors_in_the_plane_percent": [-2.83, -2.83], "principal_strains_in_the_plane_percent": [-2.83, -2.83], "strain_along_the_growth_percent": 2.44, "mean_bonds_A": {"Hf–O": 2.066, "Ti–O": 1.961}, "mean_B_O_B_angles_degrees": {"in the plane": 167.5, "across the plane": 179.2}, "electronic_permittivity_r2scan": 5.79, "share_of_exact_exchange": 0.173, "orbitals_of_the_edges_r2scan": {"valence": {"O 2p": 0.766, "Pb 6s": 0.231}, "conduction": {"O 2p": 0.021, "Hf 5d": 0.215, "Ti 3d": 0.75, "Pb 6p": 0.012}}, "gap_eV": {"r²SCAN": 2.529, "HSE06": 3.384, "dielectric-dependent hybrid": 3.487, "that hybrid with spin–orbit coupling": 3.446}, "structure_before_relaxing_A": {"symbols": ["O", "O", "O", "O", "O", "O", "O", "O", "O", "O", "O", "O", "Hf", "Ti", "Ti", "Hf", "Ba", "Pb", "Ba", "Pb"], "cell": [[5.572, 0.0, 0.0], [0.0, 5.572, 0.0], [0.0, 0.0, 8.248627]], "positions": [[1.2537, 1.5323, -0.206244], [4.0397, 1.2537, 0.206244], [1.5323, 4.3183, -0.206244], [4.3183, 4.0397, 0.206244], [0.278562, 0.0, 2.062157], [2.507438, 2.786, 2.062157], [1.5323, 1.2537, 4.330557], [4.3183, 1.5323, 3.91807], [1.2537, 4.0397, 4.330557], [4.0397, 4.3183, 3.91807], [-0.278562, 0.0, 6.186471], [3.064562, 2.786, 6.186471], [0.0, 0.0, 0.0], [2.786, 2.786, 0.0], [0.0, 0.0, 4.124314], [2.786, 2.786, 4.124314], [2.786, 0.0, 2.062157], [0.0, 2.786, 2.062157], [2.786, 0.0, 6.186471], [0.0, 2.786, 6.186471]]}, "structure_after_relaxing_A": {"symbols": ["O", "O", "O", "O", "O", "O", "O", "O", "O", "O", "O", "O", "Hf", "Ti", "Ti", "Hf", "Ba", "Pb", "Ba", "Pb"], "cell": [[5.572, 0.0, 0.0], [0.0, 5.572, 0.0], [0.003833, -0.003252, 8.305932]], "positions": [[1.281118, 1.58901, 8.297688], [3.989321, 1.288287, 0.004654], [1.586512, 4.280461, 8.301278], [4.294715, 3.979738, 0.008244], [0.008576, -0.000249, 2.115337], [2.766621, 2.784398, 2.037627], [1.499438, 1.201962, 4.158348], [4.379854, 1.506827, 4.147684], [1.195979, 4.06192, 4.158249], [4.076395, 4.366785, 4.147584], [5.567257, -0.003003, 6.190595], [2.809212, 2.78435, 6.268305], [-0.0, -0.0, 0.0], [2.786, 2.786, 0.0], [0.001917, -0.001626, 4.152966], [2.787917, 2.784374, 4.152966], [2.789973, -0.001117, 2.076572], [0.017415, 2.785782, 2.076485], [2.78586, -0.002135, 6.22936], [-0.013582, 2.782965, 6.229447]]}}, {"material": "SrSnO₃", "is_an_ordered_model_of_an_alloy": false, "strains_along_the_cell_vectors_in_the_plane_percent": [-2.64, -2.64], "principal_strains_in_the_plane_percent": [-2.64, -2.64], "strain_along_the_growth_percent": 2.94, "mean_bonds_A": {"Sn–O": 2.042}, "mean_B_O_B_angles_degrees": {"in the plane": 154.0, "across the plane": 179.9}, "electronic_permittivity_r2scan": 3.93, "share_of_exact_exchange": 0.255, "orbitals_of_the_edges_r2scan": {"valence": {"O 2p": 0.986, "Sr 4p": 0.009}, "conduction": {"O 2s": 0.256, "O 2p": 0.146, "Sn 5s": 0.51, "Sr 4s": 0.007, "Sr 5s": 0.081}}, "gap_eV": {"r²SCAN": 2.88, "HSE06": 3.822, "dielectric-dependent hybrid": 4.6, "that hybrid with spin–orbit coupling": 4.605}, "structure_before_relaxing_A": {"symbols": ["O", "O", "O", "O", "O", "O", "O", "O", "O", "O", "O", "O", "Sn", "Sn", "Sn", "Sn", "Sr", "Sr", "Sr", "Sr"], "cell": [[5.572, 0.0, 0.0], [0.0, 5.572, 0.0], [0.0, 0.0, 8.224903]], "positions": [[1.2537, 1.5323, -0.205611], [4.0397, 1.2537, 0.205611], [1.5323, 4.3183, -0.205611], [4.3183, 4.0397, 0.205611], [0.278616, 0.0, 2.056226], [2.507384, 2.786, 2.056226], [1.5323, 1.2537, 4.318062], [4.3183, 1.5323, 3.90684], [1.2537, 4.0397, 4.318062], [4.0397, 4.3183, 3.90684], [-0.278616, 0.0, 6.168677], [3.064616, 2.786, 6.168677], [0.0, 0.0, 0.0], [2.786, 2.786, 0.0], [0.0, 0.0, 4.112451], [2.786, 2.786, 4.112451], [2.786, 0.0, 2.056226], [0.0, 2.786, 2.056226], [2.786, 0.0, 6.168677], [0.0, 2.786, 6.168677]]}, "structure_after_relaxing_A": {"symbols": ["O", "O", "O", "O", "O", "O", "O", "O", "O", "O", "O", "O", "Sn", "Sn", "Sn", "Sn", "Sr", "Sr", "Sr", "Sr"], "cell": [[5.572, 0.0, 0.0], [0.0, 5.572, 0.0], [0.0, 0.000278, 8.332242]], "positions": [[1.070901, 1.71537, 8.333849], [3.856901, 1.070908, -0.001606], [1.715099, 4.50137, 8.333849], [4.501099, 3.856908, -0.001606], [-0.002564, 7e-05, 2.083061], [2.788564, 2.78607, 2.083061], [1.715099, 1.071047, 4.164515], [4.501099, 1.715231, 4.167727], [1.070901, 3.857047, 4.164515], [3.856901, 4.501231, 4.167727], [5.574564, 0.000209, 6.249182], [2.783436, 2.786209, 6.249182], [0.0, -0.0, 0.0], [2.786, 2.786, -0.0], [-0.0, 0.000139, 4.166121], [2.786, 2.786139, 4.166121], [2.786531, 7e-05, 2.083061], [-0.000531, 2.78607, 2.083061], [2.785469, 0.000209, 6.249182], [0.000531, 2.786209, 6.249182]]}}], "superlattice": {"thicknesses_A": {"Ba₀.₅Pb₀.₅Hf₀.₅Ti₀.₅O₃": 22.8, "SrSnO₃": 27.1}, "atoms_held": [1, 3, 6, 8, 11, 14, 17, 20, 23, 26, 29, 31, 34, 36, 39, 42, 45, 48, 51, 53, 56, 59, 63, 66, 70, 73, 76, 79, 82, 85, 89, 92, 95, 98, 102, 105, 108, 111, 115, 118], "structure_before_relaxing_A": {"symbols": ["O", "O", "O", "O", "O", "O", "O", "O", "O", "O", "O", "O", "O", "O", "O", "O", "O", "O", "O", "O", "O", "O", "O", "O", "O", "O", "O", "O", "O", "O", "O", "O", "O", "Hf", "Hf", "Hf", "Ti", "Ti", "Ti", "Ti", "Ti", "Hf", "Hf", "Hf", "Ba", "Ba", "Ba", "Pb", "Pb", "Pb", "Ba", "Ba", "Pb", "Pb", "Pb", "O", "O", "O", "O", "O", "O", "O", "O", "O", "O", "O", "O", "O", "O", "O", "O", "O", "O", "O", "O", "O", "O", "O", "O", "O", "O", "O", "O", "O", "O", "O", "O", "O", "O", "O", "O", "O", "O", "O", "Sn", "Sn", "Sn", "Sn", "Sn", "Sn", "Sn", "Sn", "Sn", "Sn", "Sn", "Sn", "Sn", "Sr", "Sr", "Sr", "Sr", "Sr", "Sr", "Sr", "Sr", "Sr", "Sr", "Sr", "Sr", "Sr"], "cell": [[5.572, 0.0, 0.0], [0.0, 5.572, 0.0], [0.010541, -0.00804, 49.9211]], "positions": [[1.287826, 1.584223, 49.912855], [1.281118, 1.58901, 8.297688], [1.284951, 1.585758, 16.60362], [3.993154, 1.285035, 8.310586], [3.996987, 1.281783, 16.616518], [1.59322, 4.275674, 49.916445], [1.586512, 4.280461, 8.301278], [1.590345, 4.277209, 16.60721], [4.298548, 3.976486, 8.314176], [4.302381, 3.973234, 16.620108], [0.008576, -0.000249, 2.115337], [0.012409, 5.568499, 10.421269], [0.016242, 5.565247, 18.727201], [2.766621, 2.784398, 2.037627], [2.770454, 2.781146, 10.343559], [2.774287, 2.777894, 18.649491], [1.499438, 1.201962, 4.158348], [1.503271, 1.19871, 12.46428], [1.507104, 1.195458, 20.770212], [4.379854, 1.506827, 4.147684], [4.383687, 1.503575, 12.453616], [4.38752, 1.500323, 20.759548], [1.195979, 4.06192, 4.158249], [1.199812, 4.058668, 12.464181], [1.203645, 4.055416, 20.770113], [4.076395, 4.366785, 4.147584], [4.080228, 4.363533, 12.453516], [4.084061, 4.360281, 20.759448], [5.567257, 5.568997, 6.190595], [5.57109, 5.565745, 14.496527], [2.809212, 2.78435, 6.268305], [2.813045, 2.781098, 14.574237], [2.816878, 2.777846, 22.880169], [-0.0, 0.0, -0.0], [0.003833, 5.568748, 8.305932], [0.007666, 5.565496, 16.611864], [2.789833, 2.782748, 8.305932], [2.793666, 2.779496, 16.611864], [0.001917, 5.570374, 4.152966], [0.00575, 5.567122, 12.458898], [0.009583, 5.56387, 20.76483], [2.787917, 2.784374, 4.152966], [2.79175, 2.781122, 12.458898], [2.795583, 2.77787, 20.76483], [2.789973, 5.570883, 2.076572], [2.793806, 5.567631, 10.382504], [2.797639, 5.564379, 18.688436], [0.017415, 2.785782, 2.076485], [0.021248, 2.78253, 10.382417], [0.025081, 2.779278, 18.688349], [2.78586, 5.569865, 6.22936], [2.789693, 5.566613, 14.535292], [5.558418, 2.782965, 6.229447], [5.562251, 2.779713, 14.535379], [5.566084, 2.776461, 22.841311], [1.081442, 1.706218, 24.92598], [1.081442, 1.706496, 33.258222], [1.081442, 1.706774, 41.590464], [3.867442, 1.062034, 24.922767], [3.867442, 1.062312, 33.255009], [3.867442, 1.06259, 41.587251], [3.867442, 1.062868, 49.919493], [1.72564, 4.492218, 24.92598], [1.72564, 4.492496, 33.258222], [1.72564, 4.492774, 41.590464], [4.51164, 3.848034, 24.922767], [4.51164, 3.848312, 33.255009], [4.51164, 3.84859, 41.587251], [4.51164, 3.848868, 49.919493], [0.007977, 5.563196, 27.007434], [0.007977, 5.563474, 35.339676], [5.579977, 5.563752, 43.671918], [2.799105, 2.777196, 27.007434], [2.799105, 2.777474, 35.339676], [2.799105, 2.777752, 43.671918], [1.72564, 1.062173, 29.088888], [1.72564, 1.062451, 37.42113], [1.72564, 1.062729, 45.753372], [4.51164, 1.706357, 29.0921], [4.51164, 1.706635, 37.424342], [4.51164, 1.706913, 45.756584], [1.081442, 3.848173, 29.088888], [1.081442, 3.848451, 37.42113], [1.081442, 3.848729, 45.753372], [3.867442, 4.492357, 29.0921], [3.867442, 4.492635, 37.424342], [3.867442, 4.492913, 45.756584], [0.013105, 5.563057, 22.841313], [0.013105, 5.563335, 31.173555], [0.013105, 5.563613, 39.505797], [0.013105, 5.563891, 47.838039], [2.793977, 2.777335, 31.173555], [2.793977, 2.777613, 39.505797], [2.793977, 2.777891, 47.838039], [0.010541, 5.563126, 24.924373], [0.010541, 5.563404, 33.256615], [0.010541, 5.563682, 41.588857], [2.796541, 2.777126, 24.924373], [2.796541, 2.777404, 33.256615], [2.796541, 2.777682, 41.588857], [2.786, 2.786, -0.0], [0.010541, 5.563265, 29.090494], [0.010541, 5.563543, 37.422736], [0.010541, 5.563821, 45.754978], [2.796541, 2.777265, 29.090494], [2.796541, 2.777543, 37.422736], [2.796541, 2.777821, 45.754978], [2.797072, 5.563196, 27.007434], [2.797072, 5.563474, 35.339676], [2.797072, 5.563752, 43.671918], [0.01001, 2.777196, 27.007434], [0.01001, 2.777474, 35.339676], [0.01001, 2.777752, 43.671918], [2.79601, 5.563057, 22.841313], [2.79601, 5.563335, 31.173555], [2.79601, 5.563613, 39.505797], [2.79601, 5.563891, 47.838039], [0.011072, 2.777335, 31.173555], [0.011072, 2.777613, 39.505797], [0.011072, 2.777891, 47.838039]]}, "structure_after_relaxing_A": {"symbols": ["O", "O", "O", "O", "O", "O", "O", "O", "O", "O", "O", "O", "O", "O", "O", "O", "O", "O", "O", "O", "O", "O", "O", "O", "O", "O", "O", "O", "O", "O", "O", "O", "O", "Hf", "Hf", "Hf", "Ti", "Ti", "Ti", "Ti", "Ti", "Hf", "Hf", "Hf", "Ba", "Ba", "Ba", "Pb", "Pb", "Pb", "Ba", "Ba", "Pb", "Pb", "Pb", "O", "O", "O", "O", "O", "O", "O", "O", "O", "O", "O", "O", "O", "O", "O", "O", "O", "O", "O", "O", "O", "O", "O", "O", "O", "O", "O", "O", "O", "O", "O", "O", "O", "O", "O", "O", "O", "O", "O", "Sn", "Sn", "Sn", "Sn", "Sn", "Sn", "Sn", "Sn", "Sn", "Sn", "Sn", "Sn", "Sn", "Sr", "Sr", "Sr", "Sr", "Sr", "Sr", "Sr", "Sr", "Sr", "Sr", "Sr", "Sr", "Sr"], "cell": [[5.572, 0.0, 0.0], [0.0, 5.572, 0.0], [0.010541, -0.00804, 49.9211]], "positions": [[1.10163, 1.710458, 49.920457], [1.281118, 1.58901, 8.297688], [1.290889, 1.580688, 16.602069], [3.993154, 1.285035, 8.310586], [4.000368, 1.286555, 16.617289], [1.713024, 4.467197, 49.814481], [1.586512, 4.280461, 8.301278], [1.58675, 4.273514, 16.605476], [4.298548, 3.976486, 8.314176], [4.295907, 3.979081, 16.617342], [0.003655, -0.033716, 2.116182], [0.012409, 5.568499, 10.421269], [0.016471, 5.558562, 18.738207], [2.791339, 2.797854, 2.077823], [2.770454, 2.781146, 10.343559], [2.771922, 2.779766, 18.654405], [1.479167, 1.221396, 4.167673], [1.503271, 1.19871, 12.46428], [1.571588, 1.133358, 20.835379], [4.352347, 1.479956, 4.170508], [4.383687, 1.503575, 12.453616], [4.430973, 1.542701, 20.726334], [1.219014, 4.087407, 4.187], [1.199812, 4.058668, 12.464181], [1.162072, 4.016763, 20.749224], [4.09415, 4.348423, 4.171665], [4.080228, 4.363533, 12.453516], [4.019447, 4.42335, 20.827303], [5.5688, 5.573298, 6.200103], [5.57109, 5.565745, 14.496527], [2.805608, 2.782665, 6.283151], [2.813045, 2.781098, 14.574237], [2.814416, 2.769798, 22.846148], [0.002528, 0.006006, -0.019851], [0.003833, 5.568748, 8.305932], [0.007453, 5.565915, 16.620626], [2.789833, 2.782748, 8.305932], [2.793193, 2.779882, 16.604897], [0.000459, 5.573439, 4.161968], [0.00575, 5.567122, 12.458898], [0.008992, 5.565693, 20.799917], [2.7861, 2.786651, 4.182218], [2.79175, 2.781122, 12.458898], [2.795855, 2.778058, 20.757305], [2.786842, 5.579756, 2.110621], [2.793806, 5.567631, 10.382504], [2.797528, 5.56528, 18.696277], [-0.002158, 2.821682, 2.115845], [0.021248, 2.78253, 10.382417], [0.024698, 2.784695, 18.683225], [2.785681, 5.570569, 6.234837], [2.789693, 5.566613, 14.535292], [5.560619, 2.782602, 6.249534], [5.562251, 2.779713, 14.535379], [5.573793, 2.777735, 22.81521], [1.078722, 1.705426, 24.925931], [1.081442, 1.706496, 33.258222], [1.084433, 1.705411, 41.583527], [3.858625, 1.052527, 24.926219], [3.867442, 1.062312, 33.255009], [3.8702, 1.064553, 41.577612], [3.884026, 1.094693, 49.825477], [1.731492, 4.501352, 24.903691], [1.72564, 4.492496, 33.258222], [1.725453, 4.491765, 41.579404], [4.51129, 3.848063, 24.934068], [4.51164, 3.848312, 33.255009], [4.511734, 3.850041, 41.576291], [4.49445, 3.853857, 49.89878], [0.018165, 5.55893, 26.998172], [0.007977, 5.563474, 35.339676], [5.579358, 5.558433, 43.654664], [2.786523, 2.781894, 27.002016], [2.799105, 2.777474, 35.339676], [2.801719, 2.784741, 43.65424], [1.724682, 1.061313, 29.087111], [1.72564, 1.062451, 37.42113], [1.726243, 1.065903, 45.715522], [4.509159, 1.704864, 29.083063], [4.51164, 1.706635, 37.424342], [4.513377, 1.70736, 45.731406], [1.079265, 3.846176, 29.091857], [1.081442, 3.848451, 37.42113], [1.086048, 3.85253, 45.736098], [3.866389, 4.490794, 29.0844], [3.867442, 4.492635, 37.424342], [3.873297, 4.49148, 45.732433], [-0.00447, 5.571002, 22.803854], [0.009094, 5.565004, 31.170425], [0.013105, 5.563613, 39.505797], [0.017439, 5.575796, 47.806853], [2.79734, 2.776603, 31.171724], [2.793977, 2.777613, 39.505797], [2.793864, 2.766839, 47.797196], [0.00845, 5.563131, 24.904632], [0.010541, 5.563404, 33.256615], [0.011825, 5.563939, 41.580795], [2.794951, 2.776476, 24.921198], [2.796541, 2.777404, 33.256615], [2.798108, 2.778206, 41.580431], [2.787868, 2.790127, -0.036815], [0.00958, 5.561938, 29.084428], [0.010541, 5.563543, 37.422736], [0.013276, 5.566137, 45.730858], [2.794454, 2.776395, 29.088531], [2.796541, 2.777543, 37.422736], [2.79923, 2.778808, 45.729136], [2.793051, 5.560585, 27.002306], [2.797072, 5.563474, 35.339676], [2.799989, 5.563484, 43.65203], [0.009324, 2.776044, 27.009767], [0.01001, 2.777474, 35.339676], [0.013268, 2.780286, 43.657819], [2.795149, 5.564941, 22.81365], [2.795911, 5.562092, 31.172354], [2.79601, 5.563613, 39.505797], [2.798845, 5.568128, 47.778858], [0.008584, 2.774972, 31.173387], [0.011072, 2.777613, 39.505797], [0.014013, 2.780367, 47.811127]]}}, "run_times": ["r²SCAN relaxation of a strained layer in the DFT code, 4 runs (20 atoms): 46 to 97 s each on 16 vCPUs (AMD EPYC, Intel Xeon).", "r²SCAN bands and permittivity of a strained layer in the DFT code, 2 runs (20 atoms): 69 to 72 s each on 16 vCPUs (AMD EPYC).", "r²SCAN, HSE06, dielectric-dependent hybrid and spin–orbit levels of a strained layer in the DFT code, 2 runs (20 atoms): 106 to 167 s each on 16 vCPUs (AMD EPYC).", "r²SCAN relaxation of the superlattice (120 atoms): 209 s on 16 vCPUs (AMD EPYC)."]}